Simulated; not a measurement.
{"step": "CC(O)O* → CO2* + C*", "face": "Pt(111)", "about": "Part of a network of reactions for the thermal atomic layer deposition of Pt on itself. The slab was cut from the crystal at rev-vdW-DF2's lattice (a = 3.954 Å), and is 6.8 Å thick, with its lowest 50% of atoms held. In rev-vdW-DF2's tests of this slab with Cl, CO and an adatom, a finer k-mesh than the energies' moved an energy of adsorption by up to 0.02 eV (1.5%), a wider cell (where the site was the same) by 0.03 eV (1.7%), and more held layers by 0.04 eV (2.7%), where the percentages are of those energies' mean size.", "method": "Plane-wave PAW DFT in our DFT code. rev-vdW-DF2 made the structures and vibrations, from starts that learned potentials proposed, and r²SCAN+rVV10, optB88-vdW and RPBE are single points on those structures. optB88-vdW is close kin to rev-vdW-DF2, so their agreement shows little, and RPBE has no dispersion, so it binds large fragments too weakly. A star marks what is adsorbed. Each fragment is alone in its cell on a clean face, where a film that grows is crowded and rough. Energies are electronic, with no zero-point energy unless they say so. The slab is Pt76, with its lowest 38 atoms held, in a cell of 1.29 nm² by 22.5 Å, with a dipole correction. Its k-mesh is 2×2 shifted for structures and 3×3 shifted for energies, which are extrapolated from a Gaussian smearing of 0.2 eV. Each energy had a search for lower electronic states. rev-vdW-DF2's also tested for a magnet, and the other methods have spin only where it found one. Wavenumbers are with the slab held still, so by the reduced mass the stretch of a bond to one of its atoms is too low, by up to about half where that atom is much the lighter. Reactants and products are each at their lowest found, and apart, from runs that aren't among those timed here. Atoms count as bonded within 1.22 times the sum of their covalent radii plus 0.1 Å, and hollows of different stacking aren't told apart.", "search": "The learned potential PET-MAD began 18 scans and 40 guesses with the bonds half made, and refined the lowest, which it also tried at 24 other places. Another learned potential climbed from 32 copies of the lowest tops. DFT tried 4 of the lowest paths, and a lower one may exist. Moves between sites and conformers are taken to be faster than the step. One calculator jumped between all these structures, which is the likely cause of any warning on its trajectory's energy.", "known_errors": ["Against 15 barriers of small molecules on Ru, Rh, Ir and NiAl, derived from measurements (three are those of functionals that match molecular beams, one of them RPBE), the mean absolute error was 0.41 eV (46% of the mean size) in rev-vdW-DF2, 0.50 (55%) in r²SCAN+rVV10, 0.35 (39%) in optB88-vdW and 0.16 (18%) in RPBE. On average rev-vdW-DF2 put the 7 from the gas 0.56 eV (77%) too low, the 5 splittings on the surface 0.29 eV (31%) too low and the 3 recombinations 0.28 eV (22%) too high. In rev-vdW-DF2, 29 differences between them of over 0.2 eV (0.87 on average) were 58% off, and 86% had the right sign. So rev-vdW-DF2 missed our pass mark (0.2 eV and 25%, with differences under 50% off and 85% right in sign). RPBE met it. Trends between faces are barely tested. No measured case had a halogen, a precursor or a large ligand, or was on Mo or a silicide.", "No measured case had B, Si, P, a bare cluster or a C–C scission, and the error in an energy of formation grows with each atom.", "A random 162 steps were searched again on PET-MAD alone, about three times as hard and from another seed. In rev-vdW-DF2 its top was over 0.1 eV lower (about 14% of a typical barrier) in 24, and that much higher in 11. Only 10 of the lower ones were converged saddles that lead to the products, and those were at most 0.5 eV lower.", "As a test of the program alone, VASP made r²SCAN+rVV10 single points on the same structures for 1099 steps of smaller fragments without spin. Its barriers differed from our DFT code's by a mean 0.004 eV (0.6% of their mean size), and by at most 0.03."], "outcome": "The top is a saddle that was converged on DFT's forces, with a negative curvature along its mode. DFT relaxations from its two sides gave the structures before and after it. Those could stop at 0.05 eV/Å, so either may be a shelf and no true minimum.", "top_above_the_reactants_eV": {"rev-vdW-DF2": 0.47, "r²SCAN+rVV10": 0.58, "optB88-vdW": 0.43, "RPBE": 0.25, "range": "0.33 eV, 76% of their mean size (0.15 eV without RPBE)"}, "reaction_energy_eV": {"rev-vdW-DF2": -0.65, "r²SCAN+rVV10": -0.71, "optB88-vdW": -0.7, "RPBE": -0.91, "range": "0.26 eV, 35% of their mean size (0.06 eV without RPBE)", "signs": "agree"}, "rates": {"about": "By transition-state theory, at kT/h over the highest in free energy of the top and the two sides, with no tunnelling, diffusion or count of equivalent paths. Where two fragments meet, a constant is per site, and is to be multiplied by both coverages. The adsorbate's atoms vibrate harmonically on a rigid slab, with imaginary modes and those under 50 cm⁻¹ raised to that, which understates the entropy of what is loosely bound.", "°C": [200, 300, 400], "forward": {"rev-vdW-DF2_zero_point_change_to_the_top_eV": -0.07, "rev-vdW-DF2_prefactor_over_the_top_at_300_°C_per_s": "1.1e+14", "log10_rate_constant_per_s": {"rev-vdW-DF2": [9.7, 10.5, 11.1], "r²SCAN+rVV10": [8.6, 9.6, 10.3], "optB88-vdW": [10.2, 10.9, 11.5], "RPBE": [12.0, 12.5, 12.8], "range": [3.4, 2.9, 2.5], "range_without_RPBE": [1.6, 1.3, 1.2]}}, "backward": {"rev-vdW-DF2_zero_point_change_to_the_top_eV": -0.06, "rev-vdW-DF2_prefactor_over_the_top_at_300_°C_per_s": "5.8e+11", "log10_rate_constant_per_s": {"rev-vdW-DF2": [0.4, 2.4, 3.8], "r²SCAN+rVV10": [-1.4, 0.9, 2.5], "optB88-vdW": [0.3, 2.4, 3.8], "RPBE": [0.0, 2.0, 3.5], "range": [1.8, 1.5, 1.3], "range_without_RPBE": [1.8, 1.5, 1.3]}}}, "in_rev-vdW-DF2": {"apart": {"CC(O)O*": "C to 3 Pt; O to 1 Pt", "C*": "C to 3 Pt", "CO2*": "no bond to the slab"}, "along_the_path": {"before": {"eV_against_the_top_on_the_structures_mesh": -0.46, "parting_C1–C2_Å": 1.52, "bonded": "C to 3 Pt; O to 1 Pt"}, "top": {"eV_against_the_top_on_the_structures_mesh": 0.0, "parting_C1–C2_Å": 1.69, "bonded": "C to 3 Pt"}, "after": {"eV_against_the_top_on_the_structures_mesh": -1.08, "parting_C1–C2_Å": 3.54, "bonded": "C to 3 Pt"}}, "at_the_top": {"bonds_to_the_slab_Å": {"C1–Pt(s)": [1.97, 1.97, 2.0]}, "own_bonds_Å": {"C1–C2": 1.69, "C2–O3": 1.22, "C2–O4": 1.23}, "bader_charge_e": -0.49, "bader_charges_e": {"C1": -0.24, "C2": 1.84, "O3": -1.05, "O4": -1.04}, "work_function_eV": {"clean": 5.95, "with_it": 6.73}, "d_band_centre_of_the_bonded_atoms_when_clean_eV": -2.18, "largest_move_of_a_slab_atom_Å": 0.14, "wavenumbers_cm-1": "264i 35 37 56 220 278 481 506 663 676 1193 1767", "structure_Å": "C1 0.00 0.00 1.16; C2 0.06 0.00 2.85; O3 -1.05 -0.12 3.34; O4 1.24 0.14 3.17; Pt(s) -0.95 1.36 0.11; Pt(s) 1.70 0.19 0.13; Pt(s) -0.61 -1.55 0.11"}}, "run_times": ["a search for a fragment's poses with the learned potential PET-MAD (80 atoms): 534 s on 16 vCPUs (Intel Xeon).", "a search for a step's saddles with the learned potential PET-MAD (80 atoms): 1,751 s on 16 vCPUs (Intel Xeon).", "rev-vdW-DF2 search for a saddle and its ends in our DFT code, with the learned potential PET-MAD choosing the steps, 2 runs (80 atoms): 493 to 1,629 s each on 16 vCPUs (AMD EPYC, Intel Xeon).", "rev-vdW-DF2 relaxation of a slab in our DFT code (76 atoms): 85 s on 16 vCPUs (Intel Xeon).", "rev-vdW-DF2 single point on a slab in our DFT code, with a search for lower electronic states, 3 runs (76 to 80 atoms): 46 to 898 s each on 16 vCPUs (AMD EPYC, Intel Xeon).", "r²SCAN+rVV10 single point on a slab in our DFT code, with a search for lower electronic states, 2 runs (76 to 80 atoms): 208 to 236 s each on 16 vCPUs (AMD EPYC).", "optB88-vdW single point on a slab in our DFT code, with a search for lower electronic states, 2 runs (76 to 80 atoms): 71 to 127 s each on 16 vCPUs (AMD EPYC).", "RPBE single point on a slab in our DFT code, with a search for lower electronic states, 2 runs (76 to 80 atoms): 69 to 78 s each on 16 vCPUs (AMD EPYC).", "searches for saddles and their ends with a learned potential, and not DFT (80 atoms): 17 s on one shared H100.", "rev-vdW-DF2 force constants of an adsorbate by finite differences in our DFT code (80 atoms): 574 s on 16 vCPUs (AMD EPYC)."]}